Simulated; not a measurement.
{"formula": "W3MoTe2Se6", "space_group": "P3m1", "property": "band gap", "method": {"name": "HSE06, without phonons or spin–orbit coupling, but for the values that name the coupling", "program": "dft", "known_error": "In our tests on 27 semiconductors to which it gave under 1 eV, HSE06 missed the measured gap by 0.2 eV on average."}, "notes": ["The change that spin–orbit coupling makes to the gap is from HSE06 made self-consistent with it.", "In our tests on 16 gaps under 4 eV, HSE06 with the coupling was 0.2 eV narrower than measured on average, and it can be 1 eV narrower in an ionic crystal."], "caution": "The crystal's structure or ground state is in some doubt; see the notes after the results.", "structure": {"cell": {"a": 3.357, "c": 26.826}, "sites": [["W", "1a", 0, 0, 0], ["W", "1a", 0, 0, 0.4993], ["W", "1b", "1/3", "2/3", 0.7425], ["Mo", "1b", "1/3", "2/3", 0.2566], ["Te", "1b", "1/3", "2/3", 0.0699], ["Te", "1b", "1/3", "2/3", 0.9301], ["Se", "1a", 0, 0, 0.1954], ["Se", "1a", 0, 0, 0.3177], ["Se", "1a", 0, 0, 0.6812], ["Se", "1a", 0, 0, 0.8039], ["Se", "1b", "1/3", "2/3", 0.438], ["Se", "1b", "1/3", "2/3", 0.5607]], "relaxed_in": "r²SCAN+rVV10", "starting_structure": "a calculated one from the Alexandria database"}, "values": {"band_gap_eV": 0.9, "gap_type": "direct", "valence_top_at": "K", "conduction_bottom_at": "K", "least_direct_gap_eV": 0.9, "band_gap_with_spin_orbit_eV": 0.6, "least_direct_gap_with_spin_orbit_eV": 0.6}, "ground_state": {"method": "r²SCAN+rVV10", "program": "dft", "energy_above_hull_meV_per_atom": 45, "band_gap_eV": 0.63, "band_gap_with_spin_orbit_eV": 0.41, "magnetic_order": "none"}, "notes_on_the_results": {"notes": ["The remaining notes are on the crystal's structure and ground state.", "Another structure of this formula, one from the Materials Project in space group P-6m2, lies 20 meV per atom below the crystal."]}, "run_times": {"this_property": ["HSE06 single point with band energies, 2 runs (12 atoms): 18 s (25 k-points, bands at 1 k-point) and 64 s (64 k-points, bands at 5 k-points) on 16 vCPUs (AMD EPYC).", "HSE06 single point (12 atoms, 64 k-points): 31 s on 16 vCPUs (AMD EPYC).", "HSE06+SOC single point with band energies (12 atoms, 25 k-points, bands at 1 k-point): 83 s on 32 vCPUs (AMD EPYC).", "Together these used 74 vCPU-minutes."]}}